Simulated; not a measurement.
{"material": "amorphous HfO₂ on InSb", "family": "amorphous insulators on silicon, germanium and other cubic channels", "design": {"channel": "InSb", "host": "Hf", "guest": null, "share": 0.2, "nitrogen": 0}, "what": "one periodic stack of amorphous HfO₂ and InSb(001), with two interfaces", "formula": "Hf58In48O128Sb40", "method": "A stack is periodic, with two abrupt interfaces on InSb(001), and has no native oxide, interlayer, hydrogen or fixed charge. Both of the channel's faces end in In. The insulator has just enough extra anions to take the electrons of the faces' cut bonds. The insulator was melted and quenched between the faces by the learned potential PET-MAD, with every mass set to 25 u, under restraints that keep the channel whole, its back bonds free of anions, the anions apart and the film unpolarised. Then r²SCAN relaxed it for up to about eight steps at one k-point, with the channel's inner planes held, and lined up the two sides by the potentials at their atoms. The insulator's edges are medians over 6 cells of the glass alone, which PET-MAD quenched and r²SCAN relaxed. They are from PBE0 with 1/ε∞ of exact exchange, in one snapshot of PET-MAD's zero-point and 300 K vibrations. The channel's edges are HSE06's at r²SCAN's lattice, with the valence edge raised as spin–orbit coupling raises r²SCAN's. The code is our DFT code, but for the channel's lattice and spin–orbit shift and the glass's ε∞, which are VASP's.", "check_against_measurements": {"summary": "This method failed its check, against internal photoemission from one group on 12 channels and photoemission from seven groups on silicon. Between channels, a change in the insulator's conduction edge over the channel's valence edge was 0.68 eV off (root mean square), where 0.5 was allowed and predicting no change gives 0.70. A change of insulator was 0.69 eV off for electrons, against 0.64, and 0.87 for holes, against 0.92. Without silica, both were about twice as far off as predicting no change. Against internal photoemission, the conduction edges of insulators other than silica lay 0.5 eV too low on silicon, on average, and 0.5 eV too high on germanium. Barriers for holes were 0.7 eV too high on average, and Al₂O₃'s and HfO₂'s on silicon 0.9 to 2.3 eV too high. Nine of the alloy channels weren't compared, SiGe among them. The channel's gap, which the barrier for electrons subtracts, is unchecked, as are the density, the permittivity and the bonds.", "properties": {}}, "caveats": ["The potential feels no long-range field, and it sets where the ions near the interface end up, and so the interface's dipole. Melting eight pairs again in r²SCAN moved their mean barriers by up to 0.7 eV, and the standard errors leave that out.", "A stack has a gap if r²SCAN gives it over 0.3 eV at its one k-point. The others are averaged in, and the mean is unsound if they are the majority.", "By our own rule, a cell is partly crystallised if its cations' strongest Bragg peak is over half a perfect crystal's. Glassy ones have 0.15 to 0.4 of it, and some lie between.", "The hybrid's gaps of these glasses can miss those of real films by about 2 eV either way. Silica's is 9.9 eV against a measured 8.9 (Afanas'ev and Stesmans, 2000)."], "caution": "Some of these results are doubtful; see the notes after them.", "this_stack": {"electron_barrier_ev": 3.568, "hole_barrier_ev": 2.647, "r2scan_gap_at_one_k_point_ev": 0.334}, "mean_of_all_stacks": {"electron_barrier_ev": 3.349, "hole_barrier_ev": 2.868, "percent_with_a_gap": 100.0}, "partly_crystallised": false, "strongest_bragg_peak_of_the_cations": 0.164, "mean_atom_of_the_channel_faces": {"bonds_to_insulator_anions": 2.25, "bonds_to_insulator_cations": 0.188, "bonds_along_the_face": 0.0, "share_with_under_four_bonds": 0.062}, "largest_force_left_ev_angstrom": 0.154, "quench_ps": 13.8, "structure_from_learned_potential": {"lattice_angstrom": [[13.113, 0.0, 0.0], [0.0, 13.113, 0.0], [0.0, 0.0, 33.278]], "sites_fractional": [["In", 0.0504, 0.8809, 0.5673], ["In", 0.2475, 0.2771, 0.4978], ["In", 0.0293, 0.5194, 0.4929], ["In", 0.2393, 0.751, 0.4818], ["In", 0.4614, 0.9707, 0.4868], ["In", 0.7822, 0.2451, 0.4906], ["In", 0.5364, 0.4835, 0.4814], ["In", 0.7151, 0.7172, 0.4808], ["Sb", 0.1224, 0.3768, 0.4406], ["Sb", 0.3612, 0.1315, 0.4473], ["Sb", 0.1035, 0.8917, 0.4478], ["Sb", 0.3837, 0.6132, 0.444], ["Sb", 0.6453, 0.3502, 0.4347], ["Sb", 0.9003, 0.1003, 0.4486], ["Sb", 0.6187, 0.8789, 0.4389], ["Sb", 0.8827, 0.6233, 0.4423], ["In", 0.9921, 0.2398, 0.3954], ["In", 0.2406, 0.9945, 0.3965], ["In", 0.0065, 0.7579, 0.3947], ["In", 0.2541, 0.5022, 0.3942], ["In", 0.4925, 0.2421, 0.3936], ["In", 0.7584, 0.0085, 0.3955], ["In", 0.4946, 0.7444, 0.3938], ["In", 0.754, 0.5014, 0.3927], ["Sb", 0.125, 0.125, 0.3448], ["Sb", 0.375, 0.375, 0.3448], ["Sb", 0.125, 0.625, 0.3448], ["Sb", 0.375, 0.875, 0.3448], ["Sb", 0.625, 0.125, 0.3448], ["Sb", 0.875, 0.375, 0.3448], ["Sb", 0.625, 0.625, 0.3448], ["Sb", 0.875, 0.875, 0.3448], ["In", 0.0, 0.0, 0.2955], ["In", 0.25, 0.25, 0.2955], ["In", 0.0, 0.5, 0.2955], ["In", 0.25, 0.75, 0.2955], ["In", 0.5, 0.0, 0.2955], ["In", 0.75, 0.25, 0.2955], ["In", 0.5, 0.5, 0.2955], ["In", 0.75, 0.75, 0.2955], ["Sb", 0.125, 0.375, 0.2463], ["Sb", 0.375, 0.125, 0.2463], ["Sb", 0.125, 0.875, 0.2463], ["Sb", 0.375, 0.625, 0.2463], ["Sb", 0.625, 0.375, 0.2463], ["Sb", 0.875, 0.125, 0.2463], ["Sb", 0.625, 0.875, 0.2463], ["Sb", 0.875, 0.625, 0.2463], ["In", 0.0, 0.25, 0.197], ["In", 0.25, 0.0, 0.197], ["In", 0.0, 0.75, 0.197], ["In", 0.25, 0.5, 0.197], ["In", 0.5, 0.25, 0.197], ["In", 0.75, 0.0, 0.197], ["In", 0.5, 0.75, 0.197], ["In", 0.75, 0.5, 0.197], ["Sb", 0.125, 0.125, 0.1478], ["Sb", 0.375, 0.375, 0.1478], ["Sb", 0.125, 0.625, 0.1478], ["Sb", 0.375, 0.875, 0.1478], ["Sb", 0.625, 0.125, 0.1478], ["Sb", 0.875, 0.375, 0.1478], ["Sb", 0.625, 0.625, 0.1478], ["Sb", 0.875, 0.875, 0.1478], ["In", 0.9958, 0.0066, 0.0985], ["In", 0.254, 0.2448, 0.1003], ["In", 0.9971, 0.5071, 0.0978], ["In", 0.2482, 0.7485, 0.0978], ["In", 0.5053, 0.9931, 0.0999], ["In", 0.7514, 0.25, 0.0996], ["In", 0.4911, 0.507, 0.0974], ["In", 0.747, 0.7542, 0.0976], ["Sb", 0.1219, 0.3687, 0.0547], ["Sb", 0.3738, 0.1128, 0.0547], ["Sb", 0.1353, 0.8931, 0.0521], ["Sb", 0.3493, 0.6098, 0.0442], ["Sb", 0.641, 0.3955, 0.0543], ["Sb", 0.865, 0.1243, 0.0471], ["Sb", 0.6277, 0.8806, 0.0464], ["Sb", 0.8794, 0.6406, 0.0471], ["In", 0.9647, 0.2839, 0.0088], ["In", 0.2487, 0.0157, 0.9963], ["In", 0.985, 0.8007, 0.0063], ["In", 0.2221, 0.4648, 0.9916], ["In", 0.5299, 0.2336, 0.0265], ["In", 0.7388, 0.0146, 0.9918], ["In", 0.5008, 0.7347, 0.0115], ["In", 0.7584, 0.5145, 0.9982], ["O", 0.0378, 0.3785, 0.8784], ["Hf", 0.4794, 0.6171, 0.7677], ["Hf", 0.9091, 0.7269, 0.7523], ["O", 0.7513, 0.2882, 0.5968], ["O", 0.4009, 0.6042, 0.825], ["O", 0.4735, 0.2527, 0.9688], ["O", 0.6763, 0.7729, 0.5376], ["Hf", 0.4678, 0.0817, 0.5861], ["O", 0.55, 0.7391, 0.7367], ["Hf", 0.4858, 0.8347, 0.6492], ["Hf", 0.2309, 0.2328, 0.5922], ["O", 0.0512, 0.91, 0.8675], ["O", 0.2665, 0.4136, 0.7042], ["O", 0.0267, 0.1522, 0.8659], ["O", 0.0391, 0.7066, 0.5669], ["Hf", 0.1719, 0.8861, 0.9073], ["Hf", 0.9963, 0.2395, 0.5658], ["Hf", 0.628, 0.7836, 0.8388], ["O", 0.3715, 0.8521, 0.6935], ["O", 0.15, 0.3256, 0.8084], ["O", 0.3712, 0.9867, 0.8766], ["O", 0.4542, 0.96, 0.5504], ["O", 0.4993, 0.1799, 0.5427], ["O", 0.9622, 0.765, 0.8042], ["O", 0.6077, 0.6482, 0.8036], ["O", 0.8137, 0.2856, 0.7417], ["O", 0.1125, 0.7929, 0.6623], ["O", 0.0686, 0.494, 0.5519], ["Hf", 0.7768, 0.1659, 0.7071], ["O", 0.6178, 0.1311, 0.6968], ["O", 0.5418, 0.4084, 0.6862], ["O", 0.2847, 0.7958, 0.8852], ["Hf", 0.3227, 0.7425, 0.8293], ["O", 0.4468, 0.0232, 0.7634], ["O", 0.5994, 0.2651, 0.9076], ["Hf", 0.5048, 0.5576, 0.6605], ["O", 0.8047, 0.7099, 0.7017], ["Hf", 0.1664, 0.6108, 0.5603], ["Hf", 0.4644, 0.9778, 0.8276], ["O", 0.701, 0.1689, 0.5367], ["O", 0.724, 0.8993, 0.8451], ["O", 0.8802, 0.7787, 0.8994], ["O", 0.0916, 0.993, 0.7633], ["O", 0.2436, 0.5101, 0.7744], ["Hf", 0.9508, 0.4212, 0.9293], ["O", 0.5729, 0.2207, 0.7882], ["O", 0.4451, 0.6764, 0.5385], ["Hf", 0.8396, 0.9747, 0.7537], ["O", 0.7023, 0.9831, 0.5961], ["Hf", 0.7649, 0.1253, 0.5898], ["O", 0.7823, 0.7057, 0.8372], ["O", 0.1721, 0.1409, 0.9788], ["Hf", 0.1693, 0.3783, 0.7531], ["O", 0.2109, 0.2413, 0.8963], ["O", 0.2585, 0.4755, 0.8631], ["Hf", 0.4386, 0.3401, 0.9226], ["O", 0.4266, 0.1872, 0.9], ["O", 0.9201, 0.5632, 0.9136], ["Hf", 0.1833, 0.3929, 0.9], ["Hf", 0.386, 0.8087, 0.5573], ["Hf", 0.0554, 0.1209, 0.7291], ["O", 0.5056, 0.4022, 0.5347], ["O", 0.0153, 0.278, 0.9497], ["O", 0.3607, 0.8769, 0.8039], ["O", 0.7196, 0.5421, 0.9366], ["O", 0.2042, 0.074, 0.8262], ["O", 0.2845, 0.5178, 0.5828], ["O", 0.0209, 0.1644, 0.7872], ["Hf", 0.534, 0.2287, 0.8501], ["O", 0.6284, 0.5961, 0.5067], ["O", 0.4901, 0.9859, 0.9453], ["O", 0.1393, 0.2171, 0.5415], ["O", 0.9072, 0.1235, 0.5705], ["O", 0.2857, 0.902, 0.9532], ["O", 0.0669, 0.835, 0.9468], ["O", 0.1891, 0.0375, 0.9063], ["O", 0.5111, 0.3237, 0.6089], ["O", 0.7719, 0.1667, 0.8434], ["O", 0.7422, 0.9545, 0.7054], ["Hf", 0.822, 0.3571, 0.6476], ["O", 0.1576, 0.6166, 0.498], ["O", 0.9445, 0.3529, 0.6037], ["Hf", 0.7467, 0.2621, 0.7981], ["O", 0.5378, 0.4651, 0.9198], ["O", 0.361, 0.7148, 0.7637], ["O", 0.8909, 0.4188, 0.9872], ["O", 0.5037, 0.9816, 0.6328], ["O", 0.5008, 0.8392, 0.8674], ["O", 0.8346, 0.4741, 0.6916], ["O", 0.7561, 0.1078, 0.7645], ["Hf", 0.897, 0.6725, 0.5796], ["Hf", 0.8033, 0.6422, 0.8956], ["O", 0.8216, 0.3536, 0.9104], ["Hf", 0.7356, 0.5641, 0.8053], ["O", 0.8863, 0.3369, 0.8092], ["O", 0.4333, 0.557, 0.715], ["O", 0.1127, 0.4685, 0.9454], ["O", 0.1903, 0.7092, 0.8101], ["O", 0.6593, 0.8369, 0.6509], ["Hf", 0.6815, 0.8078, 0.7138], ["Hf", 0.8748, 0.4268, 0.7493], ["O", 0.1122, 0.0257, 0.6877], ["O", 0.1778, 0.6343, 0.6245], ["O", 0.7409, 0.6765, 0.6054], ["O", 0.8612, 0.8907, 0.98], ["Hf", 0.2712, 0.7588, 0.6654], ["O", 0.3621, 0.8513, 0.4978], ["O", 0.6356, 0.6199, 0.6761], ["O", 0.5394, 0.7861, 0.5924], ["O", 0.9297, 0.6408, 0.6382], ["O", 0.3325, 0.1292, 0.6039], ["O", 0.5762, 0.0719, 0.8608], ["O", 0.9108, 0.9717, 0.8073], ["Hf", 0.7766, 0.6008, 0.6592], ["O", 0.3102, 0.4023, 0.9434], ["O", 0.5532, 0.9083, 0.703], ["Hf", 0.4122, 0.401, 0.723], ["O", 0.6144, 0.125, 0.9944], ["O", 0.0459, 0.6638, 0.7283], ["O", 0.0825, 0.4797, 0.6633], ["O", 0.2092, 0.8009, 0.7278], ["O", 0.5589, 0.874, 0.7958], ["Hf", 0.4125, 0.4314, 0.5819], ["O", 0.0851, 0.2093, 0.6168], ["O", 0.3464, 0.3142, 0.7716], ["Hf", 0.2424, 0.4966, 0.648], ["Hf", 0.4448, 0.1762, 0.7635], ["Hf", 0.828, 0.4211, 0.5595], ["O", 0.4335, 0.3517, 0.8573], ["O", 0.7473, 0.5175, 0.8608], ["O", 0.1221, 0.2582, 0.7109], ["Hf", 0.4165, 0.8734, 0.9197], ["Hf", 0.6886, 0.397, 0.8951], ["O", 0.7795, 0.1027, 0.6502], ["O", 0.9484, 0.8662, 0.7263], ["O", 0.8658, 0.9775, 0.8839], ["Hf", 0.5784, 0.653, 0.5602], ["O", 0.4177, 0.6846, 0.6539], ["Hf", 0.5514, 0.1236, 0.9389], ["O", 0.2463, 0.7474, 0.5483], ["O", 0.7855, 0.4835, 0.6148], ["O", 0.6053, 0.6206, 0.9921], ["Hf", 0.0879, 0.1518, 0.9298], ["Hf", 0.0635, 0.6414, 0.6669], ["O", 0.4469, 0.2451, 0.7077], ["Hf", 0.447, 0.8624, 0.7473], ["Hf", 0.7132, 0.8311, 0.591], ["Hf", 0.3523, 0.4479, 0.8178], ["O", 0.8625, 0.8204, 0.5766], ["O", 0.9273, 0.2743, 0.6769], ["O", 0.0272, 0.4247, 0.748], ["O", 0.5296, 0.5422, 0.5981], ["O", 0.4082, 0.1422, 0.8238], ["O", 0.7083, 0.3764, 0.5281], ["O", 0.6467, 0.6995, 0.8952], ["O", 0.8598, 0.5809, 0.7698], ["O", 0.5958, 0.1517, 0.6156], ["O", 0.9129, 0.0817, 0.7177], ["Hf", 0.2001, 0.6603, 0.754], ["O", 0.4716, 0.7374, 0.9463], ["O", 0.7079, 0.2918, 0.6761], ["Hf", 0.8797, 0.8441, 0.8427], ["O", 0.3884, 0.4567, 0.6437], ["O", 0.3404, 0.8349, 0.6164], ["O", 0.6986, 0.0568, 0.9301], ["O", 0.6542, 0.3353, 0.8413], ["Hf", 0.0169, 0.2783, 0.8304], ["O", 0.314, 0.3207, 0.5544], ["O", 0.7292, 0.4328, 0.7777], ["Hf", 0.645, 0.0105, 0.6595], ["Hf", 0.9385, 0.9158, 0.9293], ["Hf", 0.7335, 0.0437, 0.8712], ["Hf", 0.2902, 0.12, 0.8703], ["Hf", 0.0941, 0.8947, 0.7138], ["Hf", 0.6002, 0.2836, 0.5594], ["Hf", 0.5718, 0.6136, 0.935], ["Hf", 0.0583, 0.0362, 0.8241], ["O", 0.4729, 0.4623, 0.7772], ["O", 0.9907, 0.0475, 0.9465], ["O", 0.2288, 0.6195, 0.6932], ["O", 0.2104, 0.3496, 0.63], ["O", 0.86, 0.5616, 0.5407], ["O", 0.9106, 0.3197, 0.5247], ["Hf", 0.5618, 0.2628, 0.6647], ["O", 0.7758, 0.8255, 0.7645], ["Hf", 0.0657, 0.3222, 0.6588]]}, "structure_after_r2scan": {"lattice_angstrom": [[13.113, 0.0, 0.0], [0.0, 13.113, 0.0], [0.0, 0.0, 33.278]], "sites_fractional": [["In", 0.0801, 0.8657, 0.582], ["In", 0.2458, 0.2779, 0.4993], ["In", 0.0215, 0.5223, 0.4966], ["In", 0.2302, 0.7561, 0.4857], ["In", 0.4563, 0.9709, 0.4881], ["In", 0.7832, 0.244, 0.4923], ["In", 0.5414, 0.48, 0.4835], ["In", 0.7125, 0.7188, 0.4823], ["Sb", 0.1203, 0.3809, 0.4433], ["Sb", 0.3608, 0.134, 0.4486], ["Sb", 0.0987, 0.899, 0.4449], ["Sb", 0.3823, 0.6126, 0.4458], ["Sb", 0.6482, 0.3496, 0.4336], ["Sb", 0.8994, 0.0991, 0.4452], ["Sb", 0.6141, 0.8786, 0.4408], ["Sb", 0.8805, 0.6265, 0.4441], ["In", 0.9984, 0.2442, 0.3955], ["In", 0.2439, 0.0004, 0.3962], ["In", 0.0024, 0.7563, 0.3945], ["In", 0.2527, 0.5014, 0.3951], ["In", 0.4921, 0.2406, 0.3941], ["In", 0.7532, 0.0017, 0.3951], ["In", 0.4931, 0.7437, 0.3945], ["In", 0.7572, 0.5042, 0.3931], ["Sb", 0.125, 0.125, 0.3448], ["Sb", 0.375, 0.375, 0.3448], ["Sb", 0.125, 0.625, 0.3448], ["Sb", 0.375, 0.875, 0.3448], ["Sb", 0.625, 0.125, 0.3448], ["Sb", 0.875, 0.375, 0.3448], ["Sb", 0.625, 0.625, 0.3448], ["Sb", 0.875, 0.875, 0.3448], ["In", 0.0, 0.0, 0.2955], ["In", 0.25, 0.25, 0.2955], ["In", 0.0, 0.5, 0.2955], ["In", 0.25, 0.75, 0.2955], ["In", 0.5, 0.0, 0.2955], ["In", 0.75, 0.25, 0.2955], ["In", 0.5, 0.5, 0.2955], ["In", 0.75, 0.75, 0.2955], ["Sb", 0.125, 0.375, 0.2463], ["Sb", 0.375, 0.125, 0.2463], ["Sb", 0.125, 0.875, 0.2463], ["Sb", 0.375, 0.625, 0.2463], ["Sb", 0.625, 0.375, 0.2463], ["Sb", 0.875, 0.125, 0.2463], ["Sb", 0.625, 0.875, 0.2463], ["Sb", 0.875, 0.625, 0.2463], ["In", 0.0, 0.25, 0.197], ["In", 0.25, 0.0, 0.197], ["In", 0.0, 0.75, 0.197], ["In", 0.25, 0.5, 0.197], ["In", 0.5, 0.25, 0.197], ["In", 0.75, 0.0, 0.197], ["In", 0.5, 0.75, 0.197], ["In", 0.75, 0.5, 0.197], ["Sb", 0.125, 0.125, 0.1478], ["Sb", 0.375, 0.375, 0.1478], ["Sb", 0.125, 0.625, 0.1478], ["Sb", 0.375, 0.875, 0.1478], ["Sb", 0.625, 0.125, 0.1478], ["Sb", 0.875, 0.375, 0.1478], ["Sb", 0.625, 0.625, 0.1478], ["Sb", 0.875, 0.875, 0.1478], ["In", 0.996, 0.0067, 0.0983], ["In", 0.2525, 0.2459, 0.1003], ["In", 0.997, 0.5079, 0.0978], ["In", 0.2462, 0.7502, 0.0976], ["In", 0.5048, 0.9933, 0.0997], ["In", 0.7509, 0.2504, 0.0992], ["In", 0.4904, 0.5073, 0.0972], ["In", 0.7472, 0.7542, 0.0971], ["Sb", 0.1228, 0.3712, 0.0543], ["Sb", 0.3718, 0.1132, 0.0544], ["Sb", 0.1356, 0.8955, 0.0511], ["Sb", 0.3474, 0.6108, 0.0439], ["Sb", 0.6397, 0.3954, 0.0533], ["Sb", 0.8653, 0.1242, 0.0466], ["Sb", 0.6284, 0.8818, 0.0459], ["Sb", 0.881, 0.6415, 0.0463], ["In", 0.9675, 0.2837, 0.0088], ["In", 0.2477, 0.0194, 0.9947], ["In", 0.983, 0.8047, 0.0059], ["In", 0.222, 0.468, 0.9908], ["In", 0.53, 0.2317, 0.0263], ["In", 0.741, 0.0139, 0.9907], ["In", 0.5017, 0.7338, 0.0121], ["In", 0.76, 0.513, 0.9986], ["O", 0.0359, 0.3762, 0.8786], ["Hf", 0.476, 0.6146, 0.7677], ["Hf", 0.9081, 0.7245, 0.7523], ["O", 0.7541, 0.2867, 0.5966], ["O", 0.3972, 0.601, 0.8253], ["O", 0.472, 0.25, 0.969], ["O", 0.6727, 0.7741, 0.5386], ["Hf", 0.4691, 0.0795, 0.5871], ["O", 0.5474, 0.7363, 0.7363], ["Hf", 0.4855, 0.8348, 0.6506], ["Hf", 0.231, 0.2286, 0.5932], ["O", 0.0549, 0.9143, 0.8698], ["O", 0.2656, 0.411, 0.7049], ["O", 0.0266, 0.1508, 0.8659], ["O", 0.0399, 0.6948, 0.5723], ["Hf", 0.1741, 0.885, 0.9087], ["Hf", 0.9986, 0.2359, 0.566], ["Hf", 0.6238, 0.7802, 0.8391], ["O", 0.3709, 0.8518, 0.6942], ["O", 0.1489, 0.3237, 0.8082], ["O", 0.3699, 0.9843, 0.8774], ["O", 0.4528, 0.9577, 0.5515], ["O", 0.4996, 0.1757, 0.5425], ["O", 0.9585, 0.7605, 0.8047], ["O", 0.603, 0.6456, 0.8039], ["O", 0.8077, 0.2876, 0.7415], ["O", 0.113, 0.7912, 0.6616], ["O", 0.0833, 0.4825, 0.5513], ["Hf", 0.7794, 0.1667, 0.7069], ["O", 0.6197, 0.1297, 0.6965], ["O", 0.5411, 0.4047, 0.6871], ["O", 0.2845, 0.7936, 0.8859], ["Hf", 0.3201, 0.7398, 0.83], ["O", 0.445, 0.0205, 0.7645], ["O", 0.5968, 0.264, 0.9078], ["Hf", 0.5026, 0.5544, 0.6611], ["O", 0.7995, 0.7078, 0.7032], ["Hf", 0.1689, 0.6052, 0.5619], ["Hf", 0.4621, 0.9758, 0.8282], ["O", 0.7028, 0.1649, 0.5368], ["O", 0.7176, 0.898, 0.8453], ["O", 0.8782, 0.7773, 0.8982], ["O", 0.0917, 0.9901, 0.7635], ["O", 0.2399, 0.5075, 0.7749], ["Hf", 0.9486, 0.4204, 0.929], ["O", 0.571, 0.2178, 0.7884], ["O", 0.442, 0.6778, 0.5387], ["Hf", 0.8401, 0.9742, 0.7536], ["O", 0.7041, 0.9796, 0.5974], ["Hf", 0.7662, 0.1219, 0.5905], ["O", 0.777, 0.7039, 0.8371], ["O", 0.165, 0.1432, 0.9803], ["Hf", 0.1664, 0.3762, 0.753], ["O", 0.2095, 0.2404, 0.8967], ["O", 0.2559, 0.4736, 0.8635], ["Hf", 0.4372, 0.3383, 0.9227], ["O", 0.4255, 0.1846, 0.9006], ["O", 0.9178, 0.5621, 0.9133], ["Hf", 0.1809, 0.3915, 0.9004], ["Hf", 0.384, 0.8089, 0.559], ["Hf", 0.0562, 0.1186, 0.7293], ["O", 0.5058, 0.3984, 0.5353], ["O", 0.0138, 0.2772, 0.9494], ["O", 0.3584, 0.8742, 0.8047], ["O", 0.7191, 0.5431, 0.9376], ["O", 0.2033, 0.0705, 0.8278], ["O", 0.2876, 0.5162, 0.5839], ["O", 0.021, 0.1622, 0.7873], ["Hf", 0.5324, 0.2266, 0.8503], ["O", 0.629, 0.5952, 0.5084], ["O", 0.4907, 0.9839, 0.9457], ["O", 0.141, 0.2118, 0.5418], ["O", 0.9077, 0.1221, 0.5702], ["O", 0.2871, 0.9005, 0.9543], ["O", 0.0674, 0.8347, 0.9475], ["O", 0.1922, 0.0379, 0.9096], ["O", 0.5124, 0.3213, 0.6095], ["O", 0.77, 0.1648, 0.843], ["O", 0.7427, 0.9515, 0.7058], ["Hf", 0.8227, 0.3561, 0.648], ["O", 0.149, 0.6232, 0.4994], ["O", 0.9465, 0.3495, 0.6039], ["Hf", 0.7433, 0.2609, 0.7979], ["O", 0.537, 0.4633, 0.9209], ["O", 0.3581, 0.7123, 0.7644], ["O", 0.8922, 0.4185, 0.9874], ["O", 0.5061, 0.9809, 0.6337], ["O", 0.4985, 0.837, 0.8678], ["O", 0.8328, 0.4718, 0.6923], ["O", 0.7569, 0.1066, 0.7639], ["Hf", 0.895, 0.6671, 0.5821], ["Hf", 0.8008, 0.6405, 0.8955], ["O", 0.8178, 0.3536, 0.9114], ["Hf", 0.7316, 0.5626, 0.8056], ["O", 0.8856, 0.3349, 0.8084], ["O", 0.4306, 0.5532, 0.7153], ["O", 0.1106, 0.4681, 0.9457], ["O", 0.1877, 0.7081, 0.8105], ["O", 0.6572, 0.8326, 0.6522], ["Hf", 0.6799, 0.8077, 0.7157], ["Hf", 0.8729, 0.4262, 0.7506], ["O", 0.1136, 0.0235, 0.688], ["O", 0.1803, 0.6308, 0.6255], ["O", 0.7362, 0.671, 0.606], ["O", 0.8603, 0.8901, 0.9781], ["Hf", 0.2726, 0.7556, 0.6667], ["O", 0.3527, 0.8547, 0.4997], ["O", 0.6347, 0.608, 0.6777], ["O", 0.5367, 0.7848, 0.5936], ["O", 0.9273, 0.6403, 0.641], ["O", 0.336, 0.1289, 0.6055], ["O", 0.5744, 0.0702, 0.8615], ["O", 0.9108, 0.9679, 0.807], ["Hf", 0.7753, 0.5976, 0.6608], ["O", 0.3087, 0.4009, 0.9437], ["O", 0.5527, 0.9079, 0.7043], ["Hf", 0.4116, 0.3973, 0.7237], ["O", 0.6156, 0.1237, 0.9945], ["O", 0.0442, 0.6621, 0.7285], ["O", 0.0816, 0.4768, 0.6633], ["O", 0.2079, 0.7982, 0.7281], ["O", 0.5563, 0.8703, 0.7959], ["Hf", 0.4136, 0.4282, 0.5829], ["O", 0.0852, 0.2054, 0.6171], ["O", 0.3449, 0.3106, 0.7722], ["Hf", 0.2425, 0.4923, 0.6492], ["Hf", 0.4421, 0.1736, 0.7641], ["Hf", 0.8284, 0.4152, 0.5602], ["O", 0.4319, 0.3495, 0.8578], ["O", 0.7444, 0.5158, 0.861], ["O", 0.1204, 0.2564, 0.7109], ["Hf", 0.417, 0.8714, 0.9203], ["Hf", 0.6855, 0.3956, 0.8954], ["O", 0.7812, 0.1012, 0.6505], ["O", 0.9483, 0.864, 0.7265], ["O", 0.8639, 0.9745, 0.8822], ["Hf", 0.5746, 0.6535, 0.5614], ["O", 0.4183, 0.6835, 0.6554], ["Hf", 0.5509, 0.1219, 0.9391], ["O", 0.2405, 0.7499, 0.551], ["O", 0.7909, 0.4834, 0.6146], ["O", 0.6056, 0.6199, 0.9933], ["Hf", 0.0851, 0.1505, 0.9296], ["Hf", 0.0641, 0.6378, 0.6673], ["O", 0.4467, 0.2414, 0.7083], ["Hf", 0.4449, 0.861, 0.7482], ["Hf", 0.7134, 0.8276, 0.5925], ["Hf", 0.3489, 0.445, 0.8183], ["O", 0.8611, 0.8132, 0.5787], ["O", 0.9256, 0.2712, 0.6774], ["O", 0.0253, 0.4244, 0.748], ["O", 0.5266, 0.5413, 0.5985], ["O", 0.4065, 0.1399, 0.8245], ["O", 0.7082, 0.3735, 0.5282], ["O", 0.6445, 0.6977, 0.8959], ["O", 0.8571, 0.5791, 0.7706], ["O", 0.5988, 0.1516, 0.6141], ["O", 0.914, 0.0805, 0.7178], ["Hf", 0.1977, 0.6574, 0.7548], ["O", 0.4721, 0.7366, 0.9473], ["O", 0.7075, 0.2907, 0.6748], ["Hf", 0.8709, 0.8405, 0.8413], ["O", 0.3883, 0.4514, 0.6446], ["O", 0.3382, 0.8329, 0.6176], ["O", 0.6987, 0.0571, 0.9298], ["O", 0.6526, 0.3328, 0.8417], ["Hf", 0.0159, 0.2765, 0.8303], ["O", 0.3138, 0.3179, 0.5557], ["O", 0.7261, 0.4308, 0.7791], ["Hf", 0.6474, 0.0084, 0.6606], ["Hf", 0.9399, 0.9146, 0.9271], ["Hf", 0.7318, 0.0422, 0.871], ["Hf", 0.2897, 0.1181, 0.8716], ["Hf", 0.0938, 0.8927, 0.7139], ["Hf", 0.5999, 0.2782, 0.5601], ["Hf", 0.5714, 0.6118, 0.9363], ["Hf", 0.0576, 0.034, 0.8243], ["O", 0.4698, 0.46, 0.7778], ["O", 0.9862, 0.0474, 0.9458], ["O", 0.2267, 0.6166, 0.6943], ["O", 0.2101, 0.3458, 0.6306], ["O", 0.8734, 0.5539, 0.5411], ["O", 0.912, 0.3157, 0.5246], ["Hf", 0.5613, 0.2611, 0.6653], ["O", 0.7761, 0.8252, 0.7662], ["Hf", 0.0645, 0.3194, 0.6582]]}, "definitions": "The barrier for holes is the channel's valence edge less the insulator's, and that for electrons is the insulator's conduction edge less the channel's. By our own rule, the glass's valence edge passes over one filled level for every 20 anions, which in oxides usually puts it 0.2 to 0.7 eV under the highest, and with nitrogen can put it further. Its conduction edge passes over up to as many empty levels that are spread over fewer than ten atoms.", "notes_on_the_results": {"caveats": ["The channel has next to no gap in this calculation, and any that the real one has would lower the barrier for electrons."]}, "run_times": ["r²SCAN and HSE06 on the channel's crystal in our DFT code (8 atoms): 59 s on 16 vCPUs (AMD EPYC).", "melt, quench and vibrations of the glass with PET-MAD, 6 runs (99 atoms): 858 to 1,550 s each on 4 vCPUs (AMD EPYC, Intel Xeon).", "r²SCAN relaxation of the glass in our DFT code, 6 runs (99 atoms): 121 to 575 s each on 16 vCPUs (AMD EPYC, Intel Xeon).", "levels of the glass in our DFT code, once with HSE06 and twice with dielectric-dependent PBE0, 6 runs (99 atoms): 457 to 883 s each on 16 vCPUs (AMD EPYC, Intel Xeon).", "melt and quench of the insulator on the channel with PET-MAD, 10 runs (274 atoms): 652 to 1,448 s each on 16 vCPUs (AMD EPYC, Intel Xeon).", "r²SCAN relaxation of the stack in our DFT code, 10 runs (274 atoms): 371 to 1,064 s each on 16 vCPUs (AMD EPYC)."]}